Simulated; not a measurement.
{"material": "amorphous SiO₂/largely crystalline HfO₂ with an oxide layer of 75% Al and 25% Ac", "family": "dipole layers between amorphous silica and largely crystalline hafnia", "design": {"dopant": "Ac", "codopant": "Al", "share": 75}, "added_cations_1e14_per_cm2": {"Ac": 1.81, "Al": 5.44}, "method": "Learned potentials made this structure. NEP89 quenched the two films, and PET-MAD relaxed them, and then, with every mass set to 25 u, melted the middle of the stack at 5000 K, held it at 3200 K for 4.5 ps, cooled it to 1400 K in 9 ps and then to 100 K, and relaxed it. r²SCAN at 500 eV (PAW, Γ point, dipole correction) then relaxed it for up to 12 steps, towards 0.12 eV/Å. Atoms tagged 0 stayed where the potentials put them, and those tagged 2 moved as one body. The undoped stacks' and crystalline oxides' values were calculated beforehand in the DFT code, with the same PAW files. A threshold shift is the vacuum step of a blank, which is the same stack with a layer of HfO₂, less this stack's.", "check_against_measurements": "This method missed its check: for six elements, differences between mean shifts were 0.32 V off, where 0.25 was allowed and predicting no change gives 0.44. That supports a large change's direction, and not its size. The other quantities are unchecked. No measured shift was compared for Ac. Measured with Al alone, in other stacks: +40 mV for each 10¹⁴/cm² (Suarez-Segovia et al., IEEE Electron Device Letters), and +0.12 V for 0.56 nm of its oxide (Zheng et al., IEEE Transactions on Electron Devices, 2022).", "limits": "There is no silicon channel, gate metal or fixed charge, and the layer was put at the interface by hand. The potentials have no explicit long-range electrostatics. PET-MAD's energies favour large dipoles more than r²SCAN's do, so it probably exaggerates differences between layers. The slab's free faces can set its gap. The melt's height is fixed by an assumed volume for each oxide, which the added thickness mostly repeats.", "note": "This is one small glass. Its step scatters from glass to glass by 0.6 to 1.2 V, depending on the layer, so only the mean of many is a prediction. A state's shares are as the DFT code divides it among the atoms, and another division would give other shares.", "zero_of_the_shifts": "The blank only adds HfO₂ to HfO₂, which should shift nothing, yet its vacuum step lies 0.26 ± 0.05 V from that of the stack with no layer, for an unknown cause. So the zero of these shifts is unsure by about that much, and those from the blank were mostly more negative than the measured ones. This layer's mean shift is negative from the blank and positive from the stack with no layer, so the calculation doesn't show which way it moves a threshold.", "threshold_shift_of_all_cells_V": {"mean": -0.082, "standard_error": 0.082, "cells": 128, "mean_from_the_stack_with_no_layer": 0.183}, "r2SCAN": {"vacuum_step_hafnia_less_silica_eV": 0.013, "slab_gap_eV": 4.01, "highest_filled_state_shares": {"O": 0.95, "Si": 0.0, "Hf": 0.05, "Al": 0.0, "Ac": 0.0}, "lowest_empty_state_shares": {"O": 0.64, "Si": 0.14, "Hf": 0.1, "Al": 0.03, "Ac": 0.1}, "threshold_shift_V": -1.474, "largest_force_left_eV_per_angstrom": 0.651, "dopants": {"Ac": {"effective_coordination_number": 4.05, "oxygen_bond_angstrom": 2.484, "share_of_its_oxygens_on_Si": 0.67, "share_of_its_oxygens_on_Hf": 0.33}, "Al": {"effective_coordination_number": 4.3, "oxygen_bond_angstrom": 1.802, "share_of_its_oxygens_on_Si": 0.68, "share_of_its_oxygens_on_Hf": 0.36}}, "Si_O_Si_bridges": 38, "oxygens_on_one_Si": 20, "O_O_bonds": 0}, "structure_from_the_learned_potentials": {"cell_angstrom": [10.5, 10.5, 29.0], "elements": "O Si O O O O O O O O O O O Si Si Si O O Si Si O O O O Si Si O Si Si O Si O Si O O O O Si O Si Si O O O Si O O O O O Si O O O O O O O Si O Si O Si O O Si Si Si Si O O O Hf O O Hf Hf O O O O O O O O O O O O Hf O O O Hf O Hf O O O O O O Hf O Hf O O Hf Hf Hf O O Hf O O O Hf Hf O O O O Hf O Hf Hf O Hf O Hf O Hf O O Hf Hf O O O Hf O O O Hf O O O O Al Al Al Al O O O O Al O Ac Ac O Al O O", "tags": "01100111000100001100110111110001100100111000001010010110000111100011001111121122222111212221111211212221112211212222112211212122112221122211121211111111111111111111", "positions_angstrom": [[9.02, 7.674, 6.287], [6.54, 0.438, 16.787], [4.106, 4.319, 11.095], [6.569, 7.898, 8.896], [5.704, 0.952, 7.938], [1.086, 7.889, 11.162], [1.851, 8.735, 13.932], [2.325, 1.785, 9.939], [7.184, 9.766, 6.349], [5.627, 4.313, 5.721], [6.888, 3.154, 7.605], [1.176, 3.075, 11.781], [9.786, 10.264, 6.246], [10.114, 6.482, 6.625], [3.222, 9.884, 6.567], [6.782, 3.162, 5.977], [8.797, 7.083, 13.336], [4.933, 5.731, 13.08], [4.653, 4.762, 6.986], [9.652, 3.538, 6.261], [5.86, 6.215, 10.682], [3.525, 7.003, 11.016], [3.261, 10.345, 8.119], [5.515, 2.396, 10.01], [4.556, 5.812, 11.54], [2.002, 6.913, 10.246], [2.403, 9.815, 10.353], [6.041, 9.421, 14.211], [9.175, 4.836, 8.883], [6.327, 1.685, 5.486], [5.993, 0.391, 6.414], [6.848, 10.114, 10.216], [8.632, 8.352, 12.439], [0.166, 2.249, 6.12], [3.303, 5.57, 6.562], [0.162, 5.184, 12.706], [5.41, 5.811, 7.952], [2.508, 6.942, 6.979], [5.968, 2.863, 12.484], [4.826, 2.91, 11.385], [7.688, 8.922, 9.588], [2.224, 7.022, 8.571], [3.272, 8.268, 6.486], [9.987, 6.098, 8.217], [8.67, 9.215, 6.777], [1.891, 0.118, 5.945], [8.356, 8.12, 10.867], [4.352, 3.371, 7.823], [8.052, 4.34, 13.006], [10.084, 5.055, 5.814], [0.534, 0.724, 6.649], [9.767, 4.32, 10.297], [1.067, 7.062, 6.267], [9.795, 9.53, 12.636], [6.493, 3.501, 14.857], [8.748, 9.251, 8.399], [8.274, 3.358, 5.405], [9.363, 3.619, 7.844], [5.638, 2.512, 8.411], [1.6, 0.541, 12.485], [7.278, 3.026, 13.42], [3.706, 1.883, 11.997], [0.52, 4.5, 11.33], [4.597, 10.316, 5.846], [0.81, 0.624, 8.278], [6.348, 6.304, 9.152], [2.096, 1.798, 11.568], [1.819, 7.757, 15.22], [2.168, 0.381, 9.168], [7.698, 5.417, 9.147], [8.155, 1.7, 13.48], [1.588, 5.373, 10.474], [2.828, 8.139, 18.381], [9.239, 5.126, 15.419], [5.302, 7.072, 17.881], [1.965, 0.887, 23.162], [1.98, 0.624, 18.819], [7.107, 6.214, 19.71], [3.714, 7.286, 23.594], [3.714, 10.093, 23.534], [7.212, 10.094, 23.542], [7.216, 2.036, 23.593], [3.714, 4.843, 23.54], [6.966, 8.926, 19.936], [7.558, 3.47, 20.028], [3.872, 3.921, 19.896], [8.954, 4.89, 21.586], [2.562, 3.133, 14.926], [8.963, 7.611, 21.778], [8.963, 0.889, 23.164], [5.463, 10.138, 21.581], [6.377, 1.326, 19.18], [1.415, 6.192, 14.984], [5.232, 10.084, 19.472], [1.236, 9.152, 18.88], [1.964, 6.138, 23.167], [8.358, 6.014, 17.615], [6.201, 9.565, 17.6], [8.953, 10.138, 21.58], [1.466, 0.437, 16.832], [7.212, 4.845, 23.548], [5.463, 4.889, 21.585], [5.465, 0.888, 23.166], [3.589, 9.985, 17.98], [5.142, 5.563, 19.441], [3.942, 8.552, 19.987], [3.714, 2.034, 23.592], [0.215, 3.474, 22.066], [10.09, 10.054, 17.113], [1.816, 4.472, 19.092], [1.962, 4.885, 21.584], [8.055, 0.886, 17.252], [3.716, 8.723, 22.063], [1.965, 2.359, 21.775], [5.464, 7.61, 21.781], [1.962, 10.134, 21.579], [10.348, 6.242, 16.852], [8.857, 4.977, 19.494], [0.212, 10.093, 23.532], [0.215, 7.286, 23.592], [3.823, 1.089, 19.81], [4.004, 5.38, 15.606], [0.215, 8.722, 22.062], [9.694, 10.432, 15.254], [7.214, 3.479, 22.069], [7.258, 7.822, 18.345], [7.216, 7.287, 23.595], [3.715, 3.474, 22.066], [0.107, 3.65, 19.915], [8.432, 1.858, 19.054], [0.216, 2.034, 23.591], [8.963, 6.14, 23.17], [5.466, 2.361, 21.78], [5.76, 4.236, 18.02], [7.538, 4.509, 16.503], [5.465, 6.139, 23.17], [8.964, 2.362, 21.778], [0.213, 4.844, 23.537], [3.099, 6.137, 18.985], [4.672, 2.498, 18.59], [0.637, 8.104, 16.345], [1.964, 7.608, 21.777], [10.233, 0.896, 18.791], [7.214, 8.728, 22.066], [7.472, 9.307, 13.259], [6.679, 0.069, 15.191], [1.387, 4.831, 17.077], [2.581, 2.619, 18.189], [9.245, 5.43, 13.618], [4.857, 6.969, 16.127], [2.348, 4.728, 15.556], [1.118, 9.269, 12.321], [8.698, 3.49, 17.873], [6.378, 5.919, 15.68], [3.154, 7.808, 16.228], [5.534, 8.196, 15.047], [8.768, 0.135, 13.849], [4.899, 10.001, 13.241], [4.714, 9.621, 10.915], [2.992, 0.973, 15.118], [8.97, 8.498, 17.658], [5.381, 4.958, 14.562], [5.249, 1.484, 16.811], [0.119, 5.983, 18.85]]}, "structure_after_r2SCAN": {"cell_angstrom": [10.5, 10.5, 29.0], "elements": "O Si O O O O O O O O O O O Si Si Si O O Si Si O O O O Si Si O Si Si O Si O Si O O O O Si O Si Si O O O Si O O O O O Si O O O O O O O Si O Si O Si O O Si Si Si Si O O O Hf O O Hf Hf O O O O O O O O O O O O Hf O O O Hf O Hf O O O O O O Hf O Hf O O Hf Hf Hf O O Hf O O O Hf Hf O O O O Hf O Hf Hf O Hf O Hf O Hf O O Hf Hf O O O Hf O O O Hf O O O O Al Al Al Al O O O O Al O Ac Ac O Al O O", "tags": "01100111000100001100110111110001100100111000001010010110000111100011001111121122222111212221111211212221112211212222112211212122112221122211121211111111111111111111", "positions_angstrom": [[9.02, 7.674, 6.287], [6.727, 0.949, 16.374], [4.19, 4.397, 10.824], [6.569, 7.898, 8.896], [5.704, 0.952, 7.938], [0.945, 7.834, 11.002], [2.086, 8.86, 13.416], [2.572, 1.742, 9.909], [7.184, 9.766, 6.349], [5.627, 4.313, 5.721], [6.888, 3.154, 7.605], [1.164, 3.063, 11.619], [9.786, 10.264, 6.246], [10.114, 6.482, 6.625], [3.222, 9.884, 6.567], [6.782, 3.162, 5.977], [9.201, 7.481, 13.274], [4.733, 5.722, 13.024], [4.653, 4.762, 6.986], [9.652, 3.538, 6.261], [5.805, 6.372, 10.674], [3.422, 6.997, 10.966], [3.261, 10.345, 8.119], [5.54, 2.361, 9.988], [4.489, 5.842, 11.478], [1.915, 6.866, 10.196], [2.241, 9.771, 10.328], [6.315, 9.79, 13.883], [9.175, 4.836, 8.883], [6.327, 1.685, 5.486], [5.993, 0.391, 6.414], [6.864, 10.131, 10.158], [8.866, 8.639, 12.272], [0.166, 2.249, 6.12], [3.303, 5.57, 6.562], [0.295, 5.23, 12.598], [5.41, 5.811, 7.952], [2.508, 6.942, 6.979], [6.111, 3.139, 12.306], [4.903, 3.035, 11.31], [7.7, 8.929, 9.569], [2.224, 7.022, 8.571], [3.272, 8.268, 6.486], [9.987, 6.098, 8.217], [8.67, 9.215, 6.777], [1.891, 0.118, 5.945], [8.392, 8.136, 10.814], [4.352, 3.371, 7.823], [8.084, 4.77, 12.813], [10.084, 5.055, 5.814], [0.534, 0.724, 6.649], [9.726, 4.313, 10.291], [1.067, 7.062, 6.267], [9.987, 9.858, 12.172], [6.668, 3.648, 14.67], [8.748, 9.251, 8.399], [8.274, 3.358, 5.405], [9.363, 3.619, 7.844], [5.638, 2.512, 8.411], [1.75, 0.663, 12.376], [7.442, 3.367, 13.197], [3.759, 2.179, 12.078], [0.54, 4.495, 11.234], [4.597, 10.316, 5.846], [0.81, 0.624, 8.278], [6.348, 6.304, 9.152], [2.233, 1.904, 11.521], [2.119, 8.06, 14.788], [2.168, 0.381, 9.168], [7.698, 5.417, 9.147], [8.443, 2.114, 13.078], [1.584, 5.297, 10.299], [2.937, 8.693, 17.813], [9.434, 5.47, 15.133], [5.566, 7.57, 17.439], [2.095, 1.448, 22.68], [2.118, 1.187, 18.378], [7.274, 6.763, 19.291], [3.844, 7.847, 23.112], [3.844, 10.654, 23.053], [7.343, 10.656, 23.06], [7.346, 2.598, 23.111], [3.845, 5.405, 23.058], [7.143, 9.456, 19.469], [7.686, 4.007, 19.578], [3.998, 4.494, 19.456], [9.085, 5.451, 21.104], [3.477, 3.677, 14.697], [9.094, 8.173, 21.297], [9.094, 1.451, 22.683], [5.593, 10.699, 21.099], [6.584, 1.812, 18.811], [1.662, 6.504, 14.647], [5.4, 10.573, 18.991], [1.366, 9.715, 18.384], [2.095, 6.699, 22.685], [8.479, 6.489, 17.183], [6.394, 10.065, 17.156], [9.084, 10.7, 21.098], [1.568, 1.024, 16.38], [7.343, 5.407, 23.066], [5.594, 5.451, 21.103], [5.596, 1.45, 22.684], [3.71, 10.534, 17.395], [5.307, 6.131, 18.97], [4.045, 9.105, 19.462], [3.844, 2.595, 23.11], [0.346, 4.036, 21.585], [10.255, 10.58, 16.702], [1.971, 5.018, 18.678], [2.092, 5.447, 21.102], [8.257, 1.346, 16.832], [3.847, 9.285, 21.582], [2.096, 2.92, 21.293], [5.595, 8.172, 21.299], [2.092, 10.696, 21.097], [10.488, 6.747, 16.455], [8.994, 5.487, 19.033], [0.342, 10.655, 23.05], [0.346, 7.847, 23.11], [3.982, 1.553, 19.364], [4.108, 5.848, 15.681], [0.345, 9.284, 21.58], [9.874, 10.775, 14.816], [7.345, 4.041, 21.587], [7.471, 8.326, 17.886], [7.346, 7.849, 23.113], [3.846, 4.036, 21.584], [0.251, 4.178, 19.466], [8.601, 2.359, 18.694], [0.346, 2.596, 23.109], [9.093, 6.701, 22.688], [5.597, 2.923, 21.298], [5.957, 4.737, 17.653], [7.695, 4.908, 16.102], [5.596, 6.7, 22.688], [9.095, 2.924, 21.296], [0.344, 5.405, 23.056], [3.23, 6.698, 18.455], [4.864, 3.029, 18.268], [1.048, 8.497, 16.0], [2.095, 8.17, 21.295], [10.407, 1.417, 18.4], [7.344, 9.29, 21.584], [7.772, 9.704, 13.019], [6.633, 0.628, 14.766], [1.416, 5.166, 16.705], [2.801, 3.124, 17.754], [9.383, 5.755, 13.388], [5.143, 7.343, 15.699], [2.565, 5.109, 15.355], [1.28, 9.416, 11.908], [8.874, 3.938, 17.484], [6.409, 6.08, 15.2], [3.502, 8.325, 15.665], [6.076, 8.527, 14.779], [9.102, 0.553, 13.351], [5.102, 10.1, 12.874], [4.757, 9.385, 10.706], [3.468, 1.262, 14.954], [9.234, 8.887, 17.119], [5.142, 4.884, 14.543], [5.453, 1.993, 16.52], [0.275, 6.519, 18.425]]}, "run_times": ["melt and quench of 2 cells with the learned potential PET-MAD, 64 runs (164 atoms): 2,962 to 7,570 s each on 4 vCPUs (AMD EPYC).", "r²SCAN relaxation, 128 runs (164 atoms): 256 to 1,338 s each on 16 vCPUs (AMD EPYC, Intel Xeon).", "HSE06 single point, 4 runs (164 atoms): 573 to 1,251 s each on 16 vCPUs (AMD EPYC, Intel Xeon)."]}